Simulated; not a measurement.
{"formula": "Li2NiMn3O8", "space_group": "P4_332", "property": "magnetic ground state among collinear orders", "method": {"name": "r²SCAN+U (U = 2.4 eV on Ni and 1.7 eV on Mn)", "program": "dft", "known_error": "On oxides and halides with a U in our tests, it told rightly whether a magnet has a net moment or is an antiferromagnet in 158 of 184, missed measured ordered moments by 0.3 μB on average, and gave an order to 10 of 11 that really have none. Its competing phases and elements may have used any of our builds. Put on one zero, their energies agreed within 0.13 meV per atom in nine of ten, but about one magnetic run in fifty ended in another state."}, "notes": ["The moments are spins alone, and a site's is that within a sphere whose radius is about 0.4 of its atom's shortest bond.", "A label such as O2 counts that element's sites, in the structure's order.", "In our tests on oxides, the gap in r²SCAN with a U missed measured ones by 0.5 eV on average, and was about as often too wide as too narrow."], "caution": "Some of these results are doubtful; see the notes after them.", "structure": {"cell": {"a": 8.17}, "sites": [["Li", "8c", 0.5036, 0.5036, 0.5036], ["Ni", "4a", 0.125, 0.125, 0.125], ["Mn", "12d", 0.125, 0.6207, 0.6293], ["O", "8c", 0.3655, 0.3655, 0.3655], ["O", "24e", 0.1, 0.8745, 0.1073]], "relaxed_in": "r²SCAN+U (U = 2.4 eV on Ni and 1.7 eV on Mn)", "starting_structure": "a calculated one from the Materials Project"}, "values": {"magnetic_order": "ferrimagnetic", "kind_of_order_is_decided_in_this_method": true, "net_moment_μB_per_formula_unit": 7.0, "magnetisation_T": 0.6, "site_moments_μB": {"Ni": -1.65, "Mn": 2.63, "O2": -0.05}, "list_of_orders": [{"order": "the ground state's order (spins opposed in none of the Mn–Mn pairs at 2.86 Å, all of the Mn–Ni pairs at 2.91 Å and all at 4.98 Å)", "energy_meV_per_magnetic_atom": -21}, {"order": "spins opposed in 1/4 of the Mn–Mn pairs at 2.86 Å, 3/4 of the Mn–Ni pairs at 2.91 Å and half at 4.98 Å", "energy_meV_per_magnetic_atom": -12.1}, {"order": "spins opposed in 1/3 of the Mn–Mn pairs at 2.86 Å, 5/6 of the Mn–Ni pairs at 2.91 Å and 5/6 at 4.98 Å", "energy_meV_per_magnetic_atom": -11.0}, {"order": "parallel spins", "energy_meV_per_magnetic_atom": 0}]}, "measured": ["The measured magnetic order is ferrimagnetic, with Ni moments opposite to Mn moments, at 5 K, by neutron diffraction, on a powder (Islam et al., arXiv:2010.07709, 2020).", "The measured net moment is about 6.4 μB per formula unit, at 2 K, by magnetometry, on a nanocrystalline sample (Islam et al., arXiv:2010.07709, 2020).", "The measured ordered moment of its Mn atoms is 2.8 μB, at 5 K, by neutron diffraction, on a powder (Islam et al., arXiv:2010.07709, 2020).", "The measured ordered moment of its Ni atoms is 1.6 μB, at 5 K, by neutron diffraction, on a powder (Islam et al., arXiv:2010.07709, 2020).", "A real order can be non-collinear, or repeat over a longer distance than any of the few arrangements that are calculated.", "A measured moment includes the orbital part, which a calculation without spin–orbit coupling leaves out.", "An ordered moment that is measured by neutrons includes the orbital part, and in an antiferromagnet is lowered by zero-point fluctuations of the spins, while a calculated one is the spin within a sphere.", "Measured: ordered moment 1.6 μB (cation-ordered cubic spinel, for Ni, 5 K, neutron powder diffraction).", "Measured: ordered moment 2.8 μB (cation-ordered cubic spinel, for Mn, 5 K, neutron powder diffraction).", "Measured: saturation moment per atom 0.4571 μB (cation-ordered cubic spinel, powder, 2 K, VSM magnetization isotherm)."], "ground_state": {"method": "r²SCAN+U", "program": "dft", "energy_above_hull_meV_per_atom": 0}, "notes_on_the_results": {"notes": ["By their coarse meshes of k-points, the list's energies can be several meV off.", "Spins are parallel out to 2.86 Å, and opposed in all of the Mn–Ni pairs at 2.91 Å.", "This is the lowest state found from 72 collinear starts. The list's distances and energies, per Ni or Mn atom, are from rougher runs with fewer k-points, on the structure relaxed from parallel spins. With the two compared states relaxed and with the full k-points, this state lies 22 meV per Ni or Mn atom below parallel spins. The list leaves out further states, from −9.0 up."]}}